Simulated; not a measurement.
{"formula": "Ba2PbCeO6", "space_group": "P2_1/c", "property": "relaxed structure and formation energy", "method": {"name": "r²SCAN", "program": "dft", "known_error": "On oxides and halides in our tests, it missed measured formation enthalpies by 0.07 eV per atom and volumes by 1% on average. Its competing phases and elements may have used any of our builds. Put on one zero, their energies agreed within 0.13 meV per atom in nine of ten, but about one magnetic run in fifty ended in another state."}, "notes": ["A learned potential took the relaxation's first steps, and DFT finished it. No distortion of lower symmetry was looked for, except any that an order of spins or orbitals brings, so the crystal may be unstable against one.", "The values with spin–orbit coupling rest on a further run, with no atom moved. All the others leave it out. In our tests on four compounds of Pb, formation energies lay 0.12 eV per atom below measured enthalpies on average without the coupling, and 0.03 below with it.", "The hull is built from a list of measured and predicted phases of these elements, in the same method. Most of those were relaxed by a learned potential and then loosely by DFT, which in a few left the potential's cell as it was.", "Without spin–orbit coupling, which lowers free atoms of Tl, Pb, Bi and Po, the cohesive energy is too high.", "A label such as O1 counts that element's sites, in the structure's order.", "The formation energy is relative to bcc Ba, fcc Pb, fcc Ce and O₂ molecules.", "The gap in r²SCAN is typically 20 to 30% too narrow, by our tests.", "With spin–orbit coupling a gap in r²SCAN is usually too narrow, so it needn't be nearer the real one than the gap without."], "values": {"formation_energy_eV_per_atom": -2.697, "energy_above_hull_meV_per_atom": 0, "cohesive_energy_eV_per_atom": 5.49, "band_gap_eV": 2.51, "gap_is_direct": true, "least_direct_gap_eV": 2.51, "density_g_per_cm3": 7.25, "volume_Å3_per_atom": 16.45, "magnetic_order": "none", "formation_energy_with_spin_orbit_eV_per_atom": -2.674, "band_gap_with_spin_orbit_eV": 2.37, "least_direct_gap_with_spin_orbit_eV": 2.37, "dimensions_of_bonding": 3, "is_polar": false, "nearest_neighbours_Å": {"Pb–O": 2.18, "Ce–O": 2.23, "Ba–O": 2.72}, "neighbours": {"Ba": "12 O at 2.72 to 3.46 Å [distorted BaO₁₂ cuboctahedron]", "Pb": "6 O at 2.18 Å [PbO₆ octahedron]", "Ce": "6 O at 2.23 Å [CeO₆ octahedron]", "O1": "1 Pb at 2.18 Å, 1 Ce at 2.23 Å and 4 Ba at 2.79 to 3.44 Å", "O2": "1 Pb at 2.18 Å, 1 Ce at 2.23 Å and 4 Ba at 2.80 to 3.41 Å", "O3": "1 Pb at 2.18 Å, 1 Ce at 2.23 Å and 3 Ba (1 at 2.72, 1 at 3.00 and 1 at 3.20 Å)"}, "shortest_distances_of_other_pairs_Å": {"Ba–Pb": 3.7, "Ba–Ce": 3.71}, "lowest_mixture_of_other_formulas": [{"formula": "Ba3Pb2CeO9", "space_group": "P-1", "share_of_atoms": 0.75, "formation_energy_eV_per_atom": -2.438, "structure_is_by_analogy": true}, {"formula": "BaCeO3", "space_group": "Pnma", "share_of_atoms": 0.25, "formation_energy_eV_per_atom": -3.428, "structure_is_from": "the Materials Project"}], "energy_above_that_mixture_meV_per_atom": -11}, "structure": {"cell": {"a": 6.179, "b": 6.14, "c": 10.634, "beta": 125.38}, "sites": [["Ba", "4e", 0.2441, 0.0107, 0.7491], ["Pb", "2a", 0, 0, 0], ["Ce", "2d", 0.5, 0, 0.5], ["O", "4e", 0.1975, 0.2371, 0.4655], ["O", "4e", 0.2264, 0.7332, 0.4651], ["O", "4e", 0.3118, 0.0064, 0.2471]], "relaxed_in": "r²SCAN", "before_relaxation": {"source": "a calculated one from the Alexandria database", "space_group": "P2_1/c", "cell": {"a": 6.235, "b": 6.205, "c": 10.748, "beta": 125.34}, "sites": [["Ba", "4e", 0.2436, 0.0146, 0.7492], ["Pb", "2a", 0, 0, 0], ["Ce", "2d", 0.5, 0, 0.5], ["O", "4e", 0.1955, 0.2326, 0.4653], ["O", "4e", 0.2309, 0.7311, 0.4648], ["O", "4e", 0.3134, 0.0087, 0.2486]]}}, "notes_on_the_results": {"notes": ["Through its 12 O, Ba shares faces with 6 Ba, 4 Pb and 4 Ce, and corners with 12 Ba. Through its 6 O, Pb shares faces with 8 Ba, and corners with 6 Ce. Through its 6 O, Ce shares faces with 8 Ba, and corners with 6 Pb.", "Another structure of this formula, one from the Materials Project in space group R-3, is level with the crystal, and has nearly the same volume.", "No moments survive from a start with parallel spins.", "The band gap is direct, at the zone-boundary point k = (0, 0.5, 0.5). Here k is in the reciprocal axes of the conventional cell."]}, "run_times": {"relaxation_and_ground_state": ["The learned potential PET-MAD, first guess at the structure, which DFT may not use (20 atoms): 9 s on 4 vCPUs (Intel Xeon).", "r²SCAN single point, 2 runs (20 atoms): 30 s (36 k-points, spin-polarised) and 38 s (24 k-points) on 4 vCPUs (Intel Xeon).", "r²SCAN relaxation, 3 runs (20 atoms): from 10 s (108 k-points, 2 steps) to 14 s (36 k-points, 4 steps) on 16 vCPUs (Intel Xeon), summing to 35 s.", "r²SCAN single point with band energies, 2 runs (20 atoms, 36 k-points): 17 s (bands at 40 k-points) and 28 s (bands at 84 k-points) on 16 vCPUs (Intel Xeon).", "r²SCAN single point with band energies (20 atoms, 36 k-points, bands at 9 k-points): 33 s on 4 vCPUs (Intel Xeon).", "r²SCAN+SOC single point with band energies, 2 runs (20 atoms, 24 k-points): 19 s (bands at 12 k-points) and 25 s (with a search for the band edges over many further k-points) on 16 vCPUs (Intel Xeon).", "Together these used 40 vCPU-minutes."]}}